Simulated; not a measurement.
{"formula": "NiZrS2", "space_group": "Pnma", "property": "plasma frequency and Fermi velocity", "method": {"name": "r²SCAN", "program": "The DFT code and BoltzTraP2 26.3.1", "known_error": "In our tests on 28 metals, its plasma frequencies missed the measured ones by 13% in the median and were mostly too high, most of all in the magnets Fe and FeSn, at 1.7 and 2.6 times the measured."}, "caution": "Some of these results are doubtful; see the notes after them.", "structure": {"cell": {"a": 12.595, "b": 3.706, "c": 5.895}, "sites": [["Ni", "4c", 0.0382, 0.25, 0.1557], ["Zr", "4c", 0.3797, 0.25, 0.983], ["S", "4c", 0.0512, 0.25, 0.7634], ["S", "4c", 0.2087, 0.25, 0.2564]], "relaxed_in": "r²SCAN", "starting_structure": "a calculated one from the Open Quantum Materials Database"}, "values": {"plasma_frequency_eV": null, "rms_fermi_velocity_1e5_m_per_s": null, "resistivity_times_mean_free_path_1e-16_ohm_m2": null}, "ground_state": {"method": "r²SCAN", "program": "dft", "energy_above_hull_meV_per_atom": 11, "magnetic_order": "none"}, "notes_on_the_results": {"notes": ["BoltzTraP2 interpolated the bands from 912 irreducible k-points. The sums over the Fermi surface are at 300 K, without spin–orbit coupling. The plasma frequency is Drude's, unscreened. All electrons are taken to have one mean free path λ, which isn't calculated. Correlations that make electrons heavier are left out. The figures below failed a check, so they are only a guide, and aren't given as values.", "The plasma frequency is 0.25 eV along c, 0.24 along b and 0.23 along a, with a root mean square of 0.24. The root-mean-square velocity is 1.86 × 10⁵ m/s. On their own k-mesh, these sums have 0.011 states per eV and atom at the Fermi level.", "The resistivity times λ is 1600 × 10⁻¹⁶ Ω m² along c, 1700 along a and 1700 along b, with a harmonic mean of 1600. A product of over 999 isn't given as a value, since it is only rough, and the k-mesh's noise can make it far too low.", "With under 0.02 states per eV and atom at the Fermi level the sums are unsure, since the k-meshes may miss or misjudge such small pockets of carriers. The valence and conduction bands overlap by next to nothing, if at all, so the number of carriers depends strongly on the temperature.", "The remaining notes are on the crystal's structure and ground state.", "Another structure of this formula, one from our own calculations in space group P3m1, lies 11 meV per atom below the crystal.", "The ground state's bands, in r²SCAN, touch or overlap only slightly, and that functional can close a real gap."]}, "run_times": {"this_property": ["r²SCAN single point with band energies, 7 runs (16 atoms, 160 k-points): from 11 s (bands at 64 k-points) to 43 s (bands at 912 k-points) on 16 vCPUs (AMD EPYC), summing to 2.8 min.", "BoltzTraP2, band interpolation and Boltzmann transport, 4 runs (16 atoms): from 3 s (6 bands, 64 irreducible k-points) to 8 s (8 bands, 912 irreducible k-points) on 4 vCPUs (AMD EPYC), summing to 19 s.", "Together these used 46 vCPU-minutes."]}}